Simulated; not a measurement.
{"formula": "Pt3AuB", "space_group": "C2/m", "property": "relaxed structure and formation energy", "method": {"name": "r²SCAN", "program": "our DFT code", "known_error": "On alloys and other crystals with few anions or none in our tests, it missed measured formation enthalpies by 0.05 eV per atom and volumes by 1.5% on average. Its competing phases and elements may have used any of our builds. Put on one zero, their energies agreed within 0.13 meV per atom in nine of ten, but about one magnetic run in fifty ended in another state."}, "notes": ["A learned potential took the relaxation's first steps, and DFT finished it. No distortion of lower symmetry was looked for, except any that an order of spins or orbitals brings, so the crystal may be unstable against one.", "The values with spin–orbit coupling rest on a further run, with no atom moved. All the others leave it out. In our tests on six compounds, our DFT code and VASP differed by 0.01 eV per atom on average in the coupling's effect on the formation energy.", "The hull is built from a list of measured and predicted phases of these elements, in the same method. Most of those were relaxed by a learned potential and then loosely by DFT, which in a few left the potential's cell as it was.", "In our tests the cohesive energies of 22 transition metals missed by 0.4 eV per atom on average, and a compound carries its elements' errors in proportion.", "The states at the Fermi level are averaged over about 0.1 eV.", "A label such as Pt1 counts that element's sites, in the structure's order.", "The formation energy is relative to fcc Pt, fcc Au and α-rhombohedral B.", "Our list of phases has no other structure of this formula, so none was compared."], "values": {"formation_energy_eV_per_atom": -0.21, "energy_above_hull_meV_per_atom": 0, "cohesive_energy_eV_per_atom": 5.54, "band_gap_eV": 0.0, "states_at_fermi_level_per_eV_per_atom": 0.3, "unenhanced_sommerfeld_coefficient_mJ_per_K2_per_mol_of_atoms": 0.71, "density_g_per_cm3": 18.12, "volume_Å3_per_atom": 14.54, "magnetic_order": "none", "formation_energy_with_spin_orbit_eV_per_atom": -0.187, "band_gap_with_spin_orbit_eV": 0.0, "states_at_fermi_level_with_spin_orbit_per_eV_per_atom": 0.33, "dimensions_of_bonding": 3, "is_polar": false, "nearest_neighbours_Å": {"Pt–B": 2.16, "Pt–Au": 2.8}, "neighbours": {"Pt1": "2 B at 2.16 and 2.17 Å (98° apart), 8 Pt at 2.81 to 2.94 Å and 2 Au at 2.83 Å", "Pt2": "2 B at 2.16 Å (98° apart), 7 Pt at 2.80 to 2.93 Å and 3 Au (1 at 2.80, 1 at 2.82 and 1 at 2.96 Å)", "Au": "8 Pt at 2.80 to 2.96 Å and 2 Au at 2.82 and 2.95 Å", "B": "6 Pt (5 at 2.16 and 1 at 2.17 Å) [BPt₆ trigonal prism]"}, "lowest_mixture_of_other_formulas": [{"formula": "Pt3B", "space_group": "P222_1", "share_of_atoms": 0.8, "formation_energy_eV_per_atom": -0.238, "structure_is_by_analogy": true}, {"formula": "Au", "share_of_atoms": 0.2}], "energy_above_that_mixture_meV_per_atom": -20}, "structure": {"cell": {"a": 9.714, "b": 5.66, "c": 5.535, "beta": 107.2}, "sites": [["Pt", "4i", 0.0447, 0, 0.268], ["Pt", "8j", 0.2059, 0.2472, 0.7311], ["Au", "4i", 0.456, 0, 0.7331], ["B", "4i", 0.1687, 0, 0.0013]], "relaxed_in": "r²SCAN", "before_relaxation": {"source": "a calculated one from the Alexandria database", "space_group": "C2/m", "cell": {"a": 9.839, "b": 5.712, "c": 5.572, "beta": 107.49}, "sites": [["Pt", "4i", 0.0452, 0, 0.268], ["Pt", "8j", 0.2056, 0.2476, 0.7315], ["Au", "4i", 0.4554, 0, 0.7319], ["B", "4i", 0.168, 0, 0.0007]]}}, "notes_on_the_results": {"notes": ["The relaxed crystal is itself among the listed phases, one from OQMD.", "No lower state came from starting with parallel spins."]}, "run_times": {"relaxation_and_ground_state": ["The learned potential PET-MAD, first guess at the structure, which DFT may not use (10 atoms): 11 s on 4 vCPUs (AMD EPYC).", "Our DFT code, r²SCAN single point, 2 runs (10 atoms): 15 s (60 k-points, spin-polarised) and 18 s (240 k-points, light settings) on 4 vCPUs (AMD EPYC).", "Our DFT code, r²SCAN single point, 3 runs (10 atoms): from 8 s (240 k-points, spin-polarised, light settings) to 14 s (675 k-points) on 16 vCPUs (AMD EPYC), summing to 31 s.", "Our DFT code, r²SCAN relaxation (10 atoms, 297 k-points, 5 steps): 13 s on 16 vCPUs (AMD EPYC).", "Our DFT code, r²SCAN single point with band energies (10 atoms, 336 k-points, bands at 398 k-points): 17 s on 16 vCPUs (AMD EPYC).", "Our DFT code, r²SCAN single point with density of states (10 atoms, 135 k-points, 1,080-point k-mesh for the density of states): 14 s on 16 vCPUs (AMD EPYC).", "Our DFT code, r²SCAN+SOC single point with density of states (10 atoms, 135 k-points, 1,080-point k-mesh for the density of states): 48 s on 16 vCPUs (AMD EPYC).", "Together these used 36 vCPU-minutes."]}}